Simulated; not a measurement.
{"formula": "La2Ti2O5S2", "space_group": "I4/mmm", "property": "Seebeck coefficient against doping and temperature", "of": {"carriers": "holes"}, "method": {"name": "Boltzmann equation at a constant relaxation time, on HSE06's bands with spin–orbit coupling, as our own script fitted them to its levels and r²SCAN's", "program": "The DFT code and BoltzTraP2 26.3.1", "known_error": "In our only tests with gaps over 1 eV in r²SCAN, on three oxides and TiCoSb, whose gaps reach 2.2 eV, it fell short of all 14 measured coefficients, typically by a third. Our checks add no k-points between the lines that a note describes, so a value can occasionally be off by several times what they show, above all where many bands cross near an edge, as in a supercell."}, "notes": ["Each mass is that of one parabolic band with as many holes and the same conductivity or Seebeck coefficient.", "While one sign of carrier conducts, the coefficient depends on how the relaxation time changes with energy, and not on its length. The second set of values has scattering in proportion to the density of states, which in doped crystals missed measurements by more, nearly always falling short, and sometimes had the wrong sign.", "Doping only moves the Fermi level in the static crystal's bands, which is crude at 10²¹ per cm³. Phonon drag and polarons are left out, and whether the crystal can be so doped or so heated isn't calculated.", "The remaining notes are on the crystal's structure and ground state.", "The gap in r²SCAN is typically 20 to 30% too narrow, by our tests."], "caution": "Some of these results are doubtful; see the notes after them.", "values": {"net_doping_per_cm3": [1e+18, 1e+19, 1e+20, 1e+21], "seebeck_coefficient_microvolt_per_K": {"300 K": [485, 288, 109, 43], "600 K": [582, 384, 200, 99], "900 K": [664, 466, 278, 145]}, "seebeck_coefficient_with_scattering_by_density_of_states_microvolt_per_K": {"300 K": [461, 262, 70, -10], "600 K": [523, 325, 130, 14], "900 K": [577, 379, 185, 52]}, "seebeck_coefficient_by_axis_microvolt_per_K": {"a": {"300 K": [485, 288, 109, 40], "600 K": [580, 383, 198, 98], "900 K": [662, 464, 276, 145]}, "c": {"300 K": [null, null, null, 106], "600 K": [null, null, null, 128], "900 K": [794, 595, 388, 142]}}, "conductivity_over_relaxation_time_1e18_per_ohm_m_s": {"300 K": [0.04, 0.4, 3.5, 17], "600 K": [0.031, 0.3, 2.8, 17], "900 K": [0.024, 0.24, 2.3, 17]}, "conductivity_over_relaxation_time_by_axis_1e18_per_ohm_m_s": {"a": {"300 K": [0.06, 0.59, 5.2, 24], "600 K": [0.046, 0.45, 4.1, 24], "900 K": [0.035, 0.35, 3.3, 25]}, "c": {"300 K": [null, null, null, 2.5], "600 K": [null, null, null, 2.0], "900 K": [0.0011, 0.011, 0.12, 1.7]}}, "undoped_seebeck_coefficient_microvolt_per_K": {"900 K": -126}, "undoped_seebeck_coefficient_with_scattering_by_density_of_states_microvolt_per_K": {"900 K": 28}, "undoped_seebeck_coefficient_by_axis_microvolt_per_K": {"a": {"900 K": -136}, "c": {"900 K": null}}, "undoped_conductivity_over_relaxation_time_1e18_per_ohm_m_s": {"900 K": 3.6e-05}, "undoped_conductivity_over_relaxation_time_by_axis_1e18_per_ohm_m_s": {"a": {"900 K": 5.4e-05}, "c": {"900 K": null}}, "undoped_carriers_of_each_sign_per_cm3": {"900 K": 680000000000000.0}, "fermi_level_below_the_valence_band_top_eV": {"300 K": [-0.09, -0.03, 0.06, 0.24], "600 K": [-0.24, -0.12, 0.02, 0.22], "900 K": [-0.42, -0.24, -0.05, 0.19]}, "conductivity_mass_in_electron_masses": {"300 K": [0.7, 0.71, 0.82, 1.7], "600 K": [0.92, 0.93, 1.0, 1.7], "900 K": [1.2, 1.2, 1.2, 1.7]}, "seebeck_mass_in_electron_masses": {"300 K": [0.94, 0.92, 0.86, 1.4], "600 K": [0.99, 0.99, 1.0, 1.8], "900 K": [1.2, 1.3, 1.3, 1.9]}, "highest_power_factor_over_relaxation_time_1e10_W_per_m_K2_s": {"300 K": 4.6, "600 K": 17, "900 K": 36}, "doping_at_that_power_factor_per_cm3": {"300 K": 4e+19, "600 K": 1e+21, "900 K": 1e+21}, "seebeck_coefficient_at_that_power_factor_microvolt_per_K": {"300 K": 165, "600 K": 99, "900 K": 145}, "with_a_coefficient_of_at_least_100_microvolt_per_K": {"highest_power_factor_over_relaxation_time_1e10_W_per_m_K2_s": {"600 K": 16}, "doping_at_that_power_factor_per_cm3": {"600 K": 9e+20}, "seebeck_coefficient_at_that_power_factor_microvolt_per_K": {"600 K": 100}}, "gap_of_these_bands_eV": 1.98}, "structure": {"cell": {"a": 3.895, "c": 23.469}, "sites": [["La", "4e", 0, 0, 0.3356], ["Ti", "4e", 0, 0, 0.0763], ["O", "2a", 0, 0, 0], ["O", "8g", 0, 0.5, 0.0942], ["S", "4e", 0, 0, 0.2019]], "relaxed_in": "r²SCAN", "starting_structure": "a calculated one from the Alexandria database"}, "ground_state": {"method": "r²SCAN", "program": "dft", "energy_above_hull_meV_per_atom": 6, "magnetic_order": "none"}, "notes_on_the_results": {"notes": ["The bands are r²SCAN's, corrected by a fit to HSE06's own levels at 46 k-points. Near the edges the fit misses a point that is left out of it by about 2 meV, on average.", "The bands have a gap of 1.98 eV, against a gap of 1.19 eV in r²SCAN with spin–orbit coupling. HSE06 places f bands only roughly, so these results would be unreliable if the narrow f bands of La lay near a band edge, which this calculation doesn't tell.", "Within 0.3 eV of their top, the valence bands have maxima at the zone-boundary point k = (0, 0, 1) (one valley) and at Γ (one valley, 0.14 eV lower). Here k is in the reciprocal axes of the conventional cell. Valleys with a barrier of under 15 meV between them count as one. Where two bands cross, the interpolation can make the crossing look like a valley.", "The sums count the calculated bands' states within 1.2 eV of the band edges, with BoltzTraP2's limit on the Fermi function's argument (fd._FD_XMAX) set to 60. For the second set, our script finds the mean squared velocity at each energy in bins of 0.005 meV, on up to eight randomly shifted k-meshes.", "BoltzTraP2 interpolated the bands from 268 k-points that symmetry leaves distinct, and misses further points near the edges by about 1 meV. The crystal's lattice planes lie up to 11.7 Å apart, so each k-point near a band edge was put on a line of 16 across the zone, at right angles to those planes. As a check, the sums were repeated with lines of half as many, and with a Fourier series that is smoother from one line to the next, each time with other random shifts. That changes the given tables of Seebeck coefficients and conductivities by 5% or less, with a coefficient's size taken as at least 86 μV/K and at most 500. Any that it changes by over 5%, or doesn't give, is null, as is an axis's coefficient wherever its conductivity is. So is any mass or power factor that rests on one, or itself changes by over 10%, or whose best doping isn't settled. The values along an axis are null wherever it conducts under 2% as well as the best, since the fit's errors of a few meV can exceed the bands' own dispersion along it.", "The undoped values hang on the gap, and the coefficient above all on the assumption that electrons and holes have the same relaxation time. At 900 K the two sets disagree even in its sign, so the bands alone don't settle it. At 900 K they hold only for a perfect crystal, since a real one's defects can outnumber so few carriers. At 300 and 600 K so few carriers cross the gap that they aren't given.", "The values without an axis are for grains of all orientations side by side. It can conduct under 5% as well along c as it does at best, so the coefficient there is of little use.", "The highest power factor is sought among the dopings of 10¹⁷ to 10²¹ per cm³ that give the coefficient the carriers' own sign, and leave the Fermi level within 0.5 eV of the gap. At 600 and 900 K it is still rising at one of those limits. At 600 K its coefficient is under 100 μV/K in size, so the carriers' own conduction of heat would leave a poor thermoelectric."]}, "run_times": {"this_property": ["r²SCAN+SOC single point with band energies, 3 runs (11 atoms, 49 k-points): from 9 s (bands at 30 k-points) to 16 s (bands at 36 k-points) on 16 vCPUs (AMD EPYC), summing to 40 s.", "r²SCAN+SOC single point with band energies (11 atoms, 49 k-points, bands at 6 k-points): 19 s on 4 vCPUs (AMD EPYC).", "Gaussian-process model of a hybrid's correction to the bands, 3 runs: 1 s each on 4 vCPUs (AMD EPYC), summing to 3 s.", "HSE06+SOC single point with band energies, 2 runs (11 atoms, 25 k-points, light settings): 68 s (bands at 18 k-points) and 82 s (bands at 22 k-points) on 16 vCPUs (AMD EPYC).", "r²SCAN+SOC single point with band energies, 2 runs (11 atoms, 49 k-points, bands at 94 k-points): 15 to 23 s each on 16 vCPUs (Intel Xeon).", "BoltzTraP2, band interpolation and Boltzmann transport, 3 runs (11 atoms, 10 bands): from 13 s (148 irreducible k-points) to 17 s (268 irreducible k-points) on 4 vCPUs (AMD EPYC), summing to 46 s.", "BoltzTraP2, band interpolation and search for valleys (11 atoms, 10 bands, 86 irreducible k-points): 2 s on 4 vCPUs (AMD EPYC).", "Together these used 65 vCPU-minutes."]}}